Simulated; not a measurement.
{"formula": "Sr3CaO4", "space_group": "Cmmm", "property": "point defect", "of": {"defect": "interstitial O"}, "method": {"name": "r²SCAN supercell at one k-point, searched from several starting structures in PBEsol, corrected for its size, and set against HSE06's band edges", "program": "VASP 6.6.1, with our DFT code for the band edges and the permittivity, and pydefect 0.10.1 for the correction"}, "notes": ["Charges from +2 to −2 were calculated, in a supercell of 48 atoms whose images lie 9.5 Å apart. There, at one mean-value k-point, away from Γ, VASP relaxed 15 defect structures with PBEsol, and then, with r²SCAN, the best at each charge that the defect held. A relaxation stops, often at its first step in the second functional, once it is predicted to gain under 4 meV more in the first or 8 meV in the second, and that gain is counted. One that runs out of steps may have up to 50 meV left. The size correction (after Kumagai and Oba) uses a static permittivity of 17.9 to 18.6 by axis.", "The remaining notes are on the crystal's structure and ground state.", "The gap in r²SCAN is typically 20 to 30% too narrow, by our tests."], "caution": "Some of these results are doubtful; see the notes after them.", "values": {"host_band_gap_eV": 4.81, "stable_charges": [0, -2], "transition_levels": [{"charges": "0/-2", "above_valence_band_eV": 2.97, "below_conduction_band_eV": 1.84}], "formation_energy_with_fermi_level_at_valence_band_top_eV": {"+1": 1.79, "0": 1.63, "-1": 4.94, "-2": 7.57}, "formation_energy_with_fermi_level_in_mid_gap_eV": 1.63, "growth_for_these_energies": {"favours_the_defect": "most", "chemical_potentials_from_elements_at_0_K_eV": {"O": -1.1}, "in_equilibrium_with": ["the phases into which the crystal would decompose, in its place", "O₂ gas at 1000 K and 1 bar"]}, "opposite_growth": {"chemical_potentials_from_elements_at_0_K_eV": {"O": -5.95}, "in_equilibrium_with": ["the phases into which the crystal would decompose, in its place", "elemental Sr", "solid SrO from the Materials Project"], "adds_to_formation_energy_eV": 4.85}, "capture_of_a_carrier": {"charge_before": -2, "captures": "hole", "zero_phonon_line_eV": 2.64, "relaxation_energy_eV": 1.22, "mean_phonon_energy_meV": 38, "huang_rhys_factor": 31.8, "classical_barrier_to_nonradiative_capture_eV": 0.41, "emission_peak_if_radiative_eV": 1.42, "emission_width_at_300_K_eV": 0.64}}, "structure": {"cell": {"a": 7.181, "b": 10.146, "c": 3.587}, "sites": [["Sr", "2a", 0, 0, 0], ["Sr", "4f", 0.25, 0.25, 0.5], ["Ca", "2b", 0.5, 0, 0], ["O", "4h", 0.2589, 0, 0.5], ["O", "4i", 0, 0.2551, 0]], "relaxed_in": "r²SCAN", "starting_structure": "a calculated one from the Alexandria database"}, "ground_state": {"method": "r²SCAN", "program": "our DFT code", "energy_above_hull_meV_per_atom": 27, "magnetic_order": "none"}, "notes_on_the_results": {"notes": ["Aligned by the mean electrostatic potential, HSE06's valence-band top lies 0.75 eV below r²SCAN's, and its conduction-band bottom 0.32 eV above r²SCAN's, whose gap is 3.74 eV with the supercell's settings. Unless it is said below, a deep level stays put while those edges move, so its depth changes by that edge's shift.", "The level (0/−2) takes more than one electron at once (negative U), and there the charge −1 lies 0.34 eV higher. No positive state was found to be stable in the gap (though the crossing (+1/0) lies only 0.16 eV inside the valence band).", "At a charge of −2, it has 4 Sr at 2.17 to 2.26 Å and 2 O at 2.65 Å. At a charge of 0, it has 1 O at 1.48 Å, and one O atom has moved 0.7 Å away from it.", "These energies put the crystal 27 meV per atom above its competing phases of other formulas, which is within the functional's error, so it is taken as level with them, which narrows the chemical potentials' range or fixes them. From its element at 0 K, whatever else that would form, it costs 1.10 eV less.", "At a charge of −2 the defect can capture a hole from the valence-band top, which frees 2.64 eV. The atoms then move, by 3.8 amu^½ Å in mass-weighted distance, and give 1.22 eV to phonons, so the emission peaks at 1.42 eV. Of that relaxation, 0.50 eV is the correction for the cell's size, mostly for the ions' polarisation beyond it. The motion and its forces are only those within the cell. By the forces that set off that motion, the phonons' mean energy is 38 meV, and so the Huang–Rhys factor is 32. That makes the band 0.51 eV wide at half its height in the cold, and 0.64 eV at 300 K. The two states' parabolas cross 0.41 eV up, which is the classical barrier to capture without light. Any error in HSE06's gap passes into these energies. This capture is at the level (−1/−2), 2.64 eV above the valence-band top and 2.18 eV below the conduction-band bottom. That isn't among the levels above, since the state at a charge of −1 misses being stable by 0.34 eV where it comes nearest. In that state, with one unpaired electron and 81% of the atoms' spin on two O, it has 4 Sr at 2.19 to 2.52 Å and 2 O at 2.29 to 2.45 Å. Stiff modes rule the phonons' mean energy, so the Huang–Rhys factor is a lower bound. The hole is taken from its band's edge, though by this method it first traps itself in this crystal, by 0.36 eV, which would lower the zero-phonon line by as much. In our tests in GaN, this method's emission peaks were 0.15 to 0.9 eV too low.", "O₂ is taken as no richer than at 1000 K and 1 bar, and all else is at 0 K. With the Fermi level less than 1.03 eV below the conduction-band bottom its energy is below zero, so it would form until it had pushed the Fermi level back.", "At a charge of +1, where it isn't stable, the last carriers may be the band's own, which only so small a cell holds near the defect. Each charge's spin was chosen at a k-point that splits degenerate levels, and in PBEsol unless another came close there, so a higher one may be the true one. Only its likeliest places were calculated, so a lower one may have been missed. Only the nearest neighbours are listed, so longer bonds may be left out. HSE06 often makes so wide a gap too narrow, by a few tenths of an eV or, in the widest, by over 2 eV, so levels may lie further from one edge or both than is given, and one just inside the true gap may be missed. The edges' error also passes into the formation energies of charged states, and of those with a shallow or localised carrier."], "on_the_method": {"known_error": "This sort of defect wasn't checked systematically, but donors' levels deeper than 0.1 eV were 0.4 eV from measured ones on average, and anion vacancies' 0.6 eV; formation energies were 0.5 eV off for Schottky and Frenkel pairs, nearly all in halides, and a like calculation of neutral oxygen vacancies was 0.8 eV off."}}, "run_times": {"this_property": ["Our DFT code, r²SCAN single point (8 atoms, 80 k-points): 5 s on 4 vCPUs (AMD EPYC).", "Our DFT code, HSE06 single point with band energies, 2 runs (8 atoms, 54 k-points, bands at 1 k-point): 17 to 18 s each on 16 vCPUs (AMD EPYC).", "Our DFT code, r²SCAN single point with band energies (8 atoms, 128 k-points, bands at 4 k-points): 6 s on 4 vCPUs (AMD EPYC).", "Our DFT code, r²SCAN DFPT Γ-point phonons, permittivity and Born charges with their ground state (8 atoms, 80 k-points, further k-points of its own for the field's response): 9 s on 16 vCPUs (AMD EPYC).", "pydefect, finite-size charge corrections, 15 runs: 1 to 2 s each on 4 vCPUs, summing to 29 s.", "Its runs, timed or not, include those on the perfect crystal, and any on an element, but not those behind its hull of competing phases."]}}